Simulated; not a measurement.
{"material": "amorphous Ge₂₅Si₈Se₅₃Te₁₄", "nominal_atomic_percent": {"Ge": 25.0, "Se": 53.0, "Si": 8.0, "Te": 14.0}, "how_its_cells_were_made": "A learned potential (a NEP) cooled 6 melts of about 100 atoms (starting temperature 1200 K) at 0.7 K/ps, under 0.3 GPa, and another, PET-MAD, annealed them. VASP, in r²SCAN+rVV10 without spin, then relaxed each glass's atoms and volume at 0 K. The melts were cooled under a load, which was chosen to bring six trial glasses near their measured densities. So fast a quench leaves more disorder than a real glass has, and the composition may really crystallise or unmix.", "cell": "Number 4 of 6. One cell's values scatter about the glass's.", "atoms_in_the_cell": {"Ge": 25, "Se": 53, "Si": 8, "Te": 14}, "structure": {"method": "A learned potential's quench, last relaxed in r²SCAN+rVV10 by our DFT code.", "cubic_cell_side_angstrom": 14.576, "positions_angstrom": {"Ge": [[0.7, 14.2, 7.23], [8.78, 9.24, 2.2], [14.33, 8.12, 0.48], [10.69, 2.58, 14.34], [12.12, 8.93, 3.49], [0.97, 9.68, 3.27], [4.87, 7.94, 13.4], [9.04, 14.01, 14.53], [1.65, 2.62, 12.48], [10.6, 4.56, 11.12], [5.61, 9.4, 2.17], [11.73, 13.93, 2.08], [1.11, 13.96, 10.39], [13.19, 2.47, 0.98], [2.72, 1.49, 1.45], [7.24, 11.83, 10.2], [7.73, 0.85, 5.62], [0.57, 11.44, 13.38], [8.1, 6.31, 13.18], [11.0, 6.92, 0.74], [5.01, 8.94, 9.76], [8.01, 9.37, 7.86], [10.08, 0.97, 3.03], [5.17, 8.18, 5.97], [5.14, 2.03, 4.34]], "Se": [[7.06, 7.88, 9.45], [12.96, 6.4, 14.07], [12.12, 3.58, 12.59], [13.28, 12.92, 3.6], [3.75, 7.64, 11.32], [7.28, 11.11, 2.1], [13.84, 8.83, 5.2], [13.3, 9.99, 1.63], [7.17, 8.5, 13.35], [3.83, 1.73, 12.55], [9.21, 5.38, 0.53], [4.6, 2.76, 2.15], [8.82, 3.05, 10.61], [13.8, 13.51, 9.12], [10.3, 8.74, 8.09], [9.76, 14.37, 5.08], [10.47, 0.51, 13.01], [7.38, 11.64, 7.8], [4.05, 9.58, 0.34], [7.49, 8.61, 5.7], [10.22, 9.1, 0.2], [0.02, 1.2, 11.56], [7.33, 2.97, 4.59], [9.23, 4.72, 7.24], [1.71, 5.63, 5.45], [7.64, 1.16, 7.98], [7.04, 7.54, 2.47], [0.61, 3.24, 8.21], [1.03, 9.11, 13.27], [1.14, 11.81, 6.14], [11.85, 11.91, 6.51], [2.15, 12.21, 11.75], [1.6, 0.53, 3.33], [12.15, 5.48, 9.58], [5.04, 11.07, 10.74], [13.52, 14.56, 0.46], [11.59, 6.68, 3.03], [10.15, 10.05, 4.08], [3.91, 4.96, 8.76], [13.57, 9.82, 8.72], [1.64, 12.09, 1.12], [10.31, 12.34, 1.11], [2.69, 14.44, 8.78], [8.19, 0.96, 1.61], [11.43, 2.12, 8.04], [12.75, 5.27, 6.08], [5.33, 5.81, 5.47], [10.6, 12.18, 9.88], [0.62, 6.74, 8.77], [9.71, 6.72, 11.54], [1.52, 4.86, 11.68], [3.77, 8.96, 7.72], [3.68, 2.5, 6.14]], "Si": [[11.45, 10.66, 8.4], [0.21, 5.21, 7.11], [3.58, 4.78, 6.48], [13.83, 10.76, 6.64], [0.3, 13.64, 2.13], [1.72, 4.84, 9.42], [9.25, 2.72, 8.38], [11.45, 4.39, 7.74]], "Te": [[6.27, 4.52, 12.71], [6.81, 13.09, 13.59], [12.09, 9.43, 12.21], [5.64, 14.11, 4.84], [4.61, 5.65, 0.01], [12.73, 12.0, 12.65], [6.95, 14.27, 11.14], [1.13, 3.41, 0.44], [10.74, 3.4, 3.53], [9.27, 10.62, 11.42], [13.39, 2.65, 3.58], [1.31, 7.17, 2.26], [2.98, 14.37, 14.06], [3.99, 9.75, 4.22]]}}, "density": {"method": "The volume that VASP's r²SCAN+rVV10 gave after the learned potential's quench.", "known_error": "It was about 4% under the measured density in 32 chalcogenide glasses and films.", "g_per_cm3": 4.3}, "thermal_conductivity": {"method": "Calculated by the harmonic theory of Allen and Feldman, in r²SCAN+rVV10 without spin, by our plane-wave PAW DFT code. That relaxed the cell's atoms again at its volume, to 0.003 eV/Å, and found its force constants by perturbation theory, at 300 eV and Γ. They were interpolated to 4×4×4 wavevectors, with the long-ranged forces of the Born charges. A mode's diffusivity sums its couplings to the others by the heat flux, and we gave that sum's delta function a Gaussian's standard deviation of 0.41 meV, which is four spacings of the lower half of the modes. The modes have Bose–Einstein statistics, and the structure is frozen at every temperature. Anharmonicity, the long free paths of sound waves, any electrons' heat and a film's interfaces are left out.", "known_error": "It usually reads low, and it failed its check on changes. For about 35 chalcogenide glasses and films at room temperature, it gave a median of about 0.75 of the measured value, and 0.6 to 1.15 for eight in ten. Most bulk selenides read about 0.7, as did Ge₂Sb₂Te₅, the best-measured film, while one laboratory's films and two Te-rich glasses mostly read high. It followed the changes among bulk Ge–Ga–Se glasses, but among like tellurides it did worse than assuming none. Other temperatures are unchecked, and many such glasses soften or crystallise below 600 K.", "at_300_k_w_per_m_k": 0.131, "along_x_y_and_z_at_300_k_w_per_m_k": [0.14, 0.0892, 0.164], "by_temperature_w_per_m_k": {"100 K": 0.118, "150 K": 0.126, "200 K": 0.129, "250 K": 0.13, "300 K": 0.131, "400 K": 0.132, "500 K": 0.133, "600 K": 0.133}}, "dielectric_response": {"method": "Perturbation theory in r²SCAN+rVV10 by our DFT code, on one shifted k-point, with the ions' part from the harmonic modes at Γ. One soft mode can dominate that part in a cell.", "known_error": "These weren't checked against measurements, and defect levels in a quenched cell's gap can inflate them. In 99 chalcogenide cells the electronic constant was a median 6% above that of a method in VASP, and the static one 9%. In this cell, the program warned that the k-points may be too few for this response.", "electronic_dielectric_constant": 7.48, "static_dielectric_constant": 11.2, "mean_born_charges_e": {"Ge": 2.23, "Se": -1.31, "Si": 2.34, "Te": -0.37}}, "run_times": ["r²SCAN+rVV10 relaxation, perturbation theory with a field and Allen–Feldman sums in our DFT code (100 atoms): 1,049 s on 16 vCPUs (AMD EPYC)."]}